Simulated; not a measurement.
{"formula": "Sc3GaO", "space_group": "C2/m", "property": "optical response and colour of a metal", "method": {"name": "r²SCAN", "program": "dft", "known_error": "In our tests on 21 metals, its reflectance near 633 nm missed the measured one by 4 percentage points in the median, but by 19 to 28 in copper, TiN and AuAl₂, and in an earlier test by 38 in VN."}, "notes": ["The spectrum is that of independent particles, without local fields or spin–orbit coupling. The free electrons' damping isn't calculated, but taken as 0.1 eV. The transitions between bands are smeared by 0.1 eV, and their lifetimes, which would smooth peaks and dips, are left out.", "A reflectance is a flat surface's at normal incidence, and the colour is that of its mirror reflection in daylight. They and ε are means over polarisations. The film is free-standing and has that mean ε, and the sunlight is AM1.5G. The sphere is far smaller than the wavelength, and a value for a range is a mean over photon energy.", "The lowest plasmon is taken as the first energy at which ε₁ rises through zero with an ε₂ under 2, or under 5 if that zero is sharp. The strongest peak of energy loss can lie far higher. Over 8 eV ε₁ often grazes zero, so the plasmon can be many eV wide, and another zero could have counted. Its energy hasn't been tested against measurement."], "structure": {"cell": {"a": 11.411, "b": 4.535, "c": 7.345, "beta": 109.18}, "sites": [["Sc", "2a", 0, 0, 0], ["Sc", "2c", 0, 0, 0.5], ["Sc", "4i", 0.2754, 0, 0.3813], ["Sc", "4i", 0.3088, 0, 0.9223], ["Ga", "4i", 0.4835, 0, 0.7261], ["O", "4i", 0.1937, 0, 0.0862]], "relaxed_in": "r²SCAN", "starting_structure": "a calculated one from the Alexandria database"}, "values": {"unscreened_plasma_energy_of_free_electrons_eV": 2.36, "least_unscreened_plasma_energy_over_polarisations_eV": 1.76, "polarisation_of_plasmon_and_onset": "in the direction in which the crystal conducts best", "lowest_plasmon_eV": 13.9, "interband_onset_eV": null, "reflectance_percent": {"450 nm": 46, "550 nm": 48, "633 nm": 50, "650 nm": 50}, "permittivity_at_633_nm": {"ε1": 0.66, "ε2": 16}, "interband_ε2": {"0.5 eV": 43, "0.75 eV": 30, "1 eV": 25, "1.25 eV": 21, "1.5 eV": 19, "2 eV": 16, "3 eV": 9.9, "5 eV": 5.7}, "colour_CIELAB": {"L*": 75, "a*": 0, "b*": 3, "C*": 3}, "sunlight_absorbed_by_an_opaque_piece_percent": 48, "daylight_through_a_10_nm_film_percent": 30, "width_of_hyperbolic_range_eV": 0.0, "absorption_of_a_small_sphere_in_water_um2_per_um3": {"400 to 700 nm": 20, "700 to 1350 nm": 6.3}, "mean_interband_ε2_from_800_to_2500_nm": 26}, "ground_state": {"method": "r²SCAN", "program": "dft", "energy_above_hull_meV_per_atom": 85, "magnetic_order": "none"}, "notes_on_the_results": {"notes": ["The free electrons' plasma energy is 2.36 eV (3.0 at 11° from c, 2.2 at 31° from a and 1.8 along b). The plasmon is given for light polarised in the direction in which the crystal conducts best. That polarisation's ε₁ first rises through zero at 1.62 eV, but with an ε₂ of 15 that is too damped to count as a plasmon. The lowest zero that is sharp, or has little loss, is the plasmon at 13.90 eV.", "For light polarised in the direction in which the crystal conducts best, the ε₂ of the transitions between bands is already over 1 at 0.3 eV, the lowest energy that is looked at, so no onset is given. A clear window, in which it stays under 1 just above the plasmon, is looked for only where the plasmon lies under 5 eV.", "At 633 nm, by axis, ε is −0.93 + 15i at 7° from a, 0.73 + 16i nearly perpendicular to the ab plane and 2.2 + 18i along b.", "The absorption of a small sphere of it in water has no strong, clear peak between 0.5 and 5 eV, but rises to 75 μm² per μm³ by 5 eV. The sphere's plasmon needs ε₁ near −3.5 and a small ε₂.", "From 1.84 eV to 4.56 eV, ε₁ is negative for one polarisation and positive for another, and that is the widest of several such stretches. But to count as hyperbolic it has to be larger in size than ε₂ in both, and no such range is 0.05 eV wide. Within that stretch it comes nearest at 3.24 eV, where ε is −1.2 + 8.2i at 4° from c and 1.2 + 8.0i nearly perpendicular to the bc plane.", "The remaining notes are on the crystal's structure and ground state.", "The crystal lies 85 meV per atom above another structure of this formula, one from OQMD in space group Pm-3m."]}, "run_times": {"this_property": ["r²SCAN single point with independent-particle optics (10 atoms, 392 k-points, 196-point k-mesh for the optics, 136 bands, k·p interpolation between the k-points): 51 s on 16 vCPUs (Intel Xeon)."]}}